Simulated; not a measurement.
{"formula": "AlVO3", "space_group": "P2_1/m", "property": "band gap and magnetic moments under pressure", "method": {"name": "r²SCAN+U (U = 1 eV on V), from cells of slightly less and more volume with the shape and atoms relaxed, at 0 K", "program": "dft", "known_error": "In our tests of r²SCAN on nine mostly stiff crystals without moments, the gap's dE/d ln V was on average 1.0 eV from the measured one and its dE/dP 7 meV per GPa, though a soft crystal's error per GPa can be many times that, and those tests say nothing of a magnet's slopes."}, "notes": ["The remaining notes are on the crystal's structure and ground state.", "In our tests on oxides, the gap in r²SCAN with a U missed measured ones by 0.5 eV on average, and was about as often too wide as too narrow.", "r²SCAN+U can choose the wrong magnetic order, or give one to a crystal that really has none."], "caution": "Some of these results are doubtful; see the notes after them.", "structure": {"cell": {"a": 5.028, "b": 3.107, "c": 7.105, "beta": 103.34}, "sites": [["Al", "2e", 0.1394, 0.25, 0.153], ["V", "2e", 0.2806, 0.25, 0.5867], ["O", "2e", 0.4559, 0.25, 0.3548], ["O", "2e", 0.8037, 0.25, 0.9485], ["O", "2e", 0.9592, 0.25, 0.3497]], "relaxed_in": "r²SCAN+U (U = 1 eV on V)", "starting_structure": "a calculated one from the Alexandria database"}, "values": {"gap_slope_with_pressure_meV_per_GPa": -4.6, "gap_slope_with_log_volume_eV": 0.58, "least_direct_gap_slope_with_log_volume_eV": 0.57, "log_moment_slope_with_log_volume": 0.22, "hydrostatic_bulk_modulus_GPa": 128}, "ground_state": {"method": "r²SCAN+U", "program": "dft", "energy_above_hull_meV_per_atom": 94, "band_gap_eV": 2.08, "magnetic_order": "antiferromagnetic"}, "notes_on_the_results": {"notes": ["With 2% less and more volume (steps of 0.02 in ln V), and the shape and atoms relaxed, in the same magnetic order, the pressure changes by +2.64 and −2.50 GPa, which is a bulk modulus of 128 GPa. Each 1% of volume changes a by 0.26%, b by 0.33% and c by 0.55%, and the angles too.", "The r²SCAN+U gap changes by −11 meV when squeezed and by +12 meV when stretched, so dE/d ln V is 0.58 eV and dE/dP is −4.6 meV per GPa.", "The least direct gap changes by −11 meV when squeezed and by +12 meV when stretched, so its dE/d ln V is 0.57 eV and its dE/dP is −4.4 meV per GPa.", "The integral of the spin density's size, which is 0.41 μB per atom, changes by −0.44% when squeezed and by +0.44% when stretched, so d ln m/d ln V is 0.22.", "A slope of under 1 eV in the volume is within the method's error, so even its sign is unsure.", "The remaining notes are on the crystal's structure and ground state.", "Another structure of this formula, one from the Materials Project in space group R-3, lies 71 meV per atom below the crystal."]}, "run_times": {"this_property": ["r²SCAN+U relaxation in a fixed cell, 11 runs (20 atoms, 192 k-points, spin-polarised): from 27 s (1 step) to 60 s (5 steps) on 16 vCPUs (AMD EPYC), summing to 8.4 min.", "r²SCAN+U single point with band energies, 3 runs (20 atoms, 192 k-points, bands at 96 k-points, spin-polarised): 25 to 33 s each on 16 vCPUs (AMD EPYC), summing to 89 s.", "Together these used 2.6 vCPU-hours."]}}